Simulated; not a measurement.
{"formula": "Sn2O(SO4)", "space_group": "P-42_1c", "property": "point defect", "of": {"defect": "Sb on Sn's site", "site": ["Sn", "8e", 0.005, 0.1618, 0.1337]}, "method": {"name": "r²SCAN supercell at one k-point, searched from several starting structures in PBEsol, relaxed in VASP, given its energies by single points in our DFT code, corrected for its size, and set against HSE06's band edges", "program": "VASP 6.6.1 for the supercells' structures, with our DFT code for their energies, our DFT code for the band edges and the permittivity, and pydefect 0.10.1 for the correction", "known_error": "Twenty donors' levels were 0.15 eV from measured ones on average, but the seven deeper than 0.1 eV were 0.4 off and the worst 1.4; formation energies were 0.5 eV off for Schottky and Frenkel pairs, nearly all in halides, and a like calculation of neutral oxygen vacancies was 0.8 eV off. All those tests but the oxygen vacancies' had VASP's energies for the supercells, and not our DFT code's. The cells weren't relaxed again in our DFT code, which would usually change the energies only slightly. A capture's relaxation and emission peak are more sensitive to that."}, "notes": ["The remaining notes are on the crystal's structure and ground state.", "The gap in r²SCAN is typically 20 to 30% too narrow, by our tests."], "caution": "Some of these results are doubtful; see the notes after them.", "values": {"host_band_gap_eV": 4.59, "stable_charges": [1, -1], "further_charges_may_be_stable": true, "transition_levels": [{"charges": "+1/-1", "above_valence_band_eV": 3.09, "below_conduction_band_eV": 1.5}], "formation_energy_with_fermi_level_at_valence_band_top_eV": {"+1": -1.99, "0": 1.2, "-1": 4.18}, "formation_energy_with_fermi_level_in_mid_gap_eV": 0.3, "growth_for_these_energies": {"favours_the_defect": "most", "chemical_potentials_from_elements_at_0_K_eV": {"Sb": -1.42, "Sn": -2.16}, "in_equilibrium_with": ["the phases into which the crystal would decompose, in its place", "elemental S", "solid SnO₂ from the Materials Project", "solid Sn(SO₄)₂ from the Materials Project", "solid Sb₂(SO₄)₃ from OQMD"]}, "capture_of_a_carrier": {"charge_before": -1, "captures": "hole", "zero_phonon_line_eV": 2.99, "relaxation_energy_eV": 1.57, "mean_phonon_energy_meV": 39, "huang_rhys_factor": null, "classical_barrier_to_nonradiative_capture_eV": 0.32, "emission_peak_if_radiative_eV": 1.42, "emission_width_at_300_K_eV": 0.73}}, "structure": {"cell": {"a": 10.979, "c": 8.974}, "sites": [["Sn", "8e", 0.005, 0.1618, 0.1337], ["Sn", "8e", 0.0154, 0.2896, 0.757], ["S", "8e", 0.2072, 0.7925, 0.5078], ["O", "8e", 0.0169, 0.1266, 0.8881], ["O", "8e", 0.102, 0.8322, 0.5989], ["O", "8e", 0.1521, 0.321, 0.438], ["O", "8e", 0.1583, 0.7151, 0.0055], ["O", "8e", 0.1653, 0.1871, 0.65]], "relaxed_in": "r²SCAN", "starting_structure": "a calculated one from the Materials Project"}, "ground_state": {"method": "r²SCAN", "program": "our DFT code", "energy_above_hull_meV_per_atom": 164, "magnetic_order": "none"}, "notes_on_the_results": {"notes": ["Charges from +1 to −3 were calculated, in a supercell of 128 atoms whose images lie 14.2 Å apart. There, at one mean-value k-point, away from Γ, VASP relaxed 22 defect structures with PBEsol, and then, with r²SCAN, the best at each charge that the defect held. A relaxation stops, often at its first step in the second functional, once it is predicted to gain under 4 meV more in the first or 8 meV in the second, and that gain is counted. One that runs out of steps may have up to 50 meV left. The size correction (after Kumagai and Oba) uses a static permittivity of 15.7 to 17.3 by axis. Of two sites it is on the one that is lowest at a charge of +1, by 0.30 eV in PBEsol. Its other charges were started only there, and on another site its levels may differ.", "Aligned by the mean electrostatic potential, HSE06's valence-band top lies 0.38 eV below r²SCAN's, and its conduction-band bottom 0.27 eV above r²SCAN's, whose gap is 3.94 eV with the supercell's settings. These values leave out spin–orbit coupling, which narrows the ground state's gap by 0.02 eV. Unless it is said below, a deep level stays put while those edges move, so its depth changes by that edge's shift.", "The formation energies and levels are from single points in our DFT code with r²SCAN, at the same k-point, on the structures that VASP relaxed: the perfect cell's and the defect's at charges of +1, 0, −1, −2 and −3. The elements' energies are our DFT code's too, as the chemical potentials are. The structures, the spins, the orbitals that decide which states count and the relaxation that follows a capture are VASP's. So are r²SCAN's own gap and band edges above, and the energy by which the perfect crystal traps a carrier, which therefore compares only roughly with the energies here.", "The level (+1/−1) takes more than one electron at once (negative U), and there the charge 0 lies 0.10 eV higher.", "At a charge of +1, it has 4 O at 1.99 to 2.42 Å, where Sn had 4 O at 2.16 to 2.52 Å. At a charge of −1, it has 4 O at 2.15 to 2.60 Å, where Sn had 4 O at 2.16 to 2.52 Å (of which 2 O are now 3.21 to 3.43 Å away), and lies 1.1 Å off the site. At a charge of −3, it has 2 O at 2.38 to 2.63 Å, where Sn had 4 O at 2.16 to 2.52 Å (of which 3 O are now 3.56 to 4.02 Å away), and lies 1.6 Å off the site.", "These energies put the crystal 164 meV per atom above its competing phases of other formulas, so it is taken as level with them, which narrows the chemical potentials' range or fixes them.", "At a charge of −1 the defect can capture a hole from the valence-band top, which frees 2.99 eV. The atoms then move, by 9.9 amu^½ Å in mass-weighted distance, and give 1.57 eV to phonons, so the emission peaks at 1.42 eV. Of that relaxation, 0.35 eV is the correction for the cell's size, mostly for the ions' polarisation beyond it. The motion and its forces are only those within the cell. By the forces that set off that motion, the phonons' mean energy is 39 meV, and so the Huang–Rhys factor is 40. That makes the band 0.58 eV wide at half its height in the cold, and 0.73 eV at 300 K. The two states' parabolas cross 0.32 eV up, which is the classical barrier to capture without light. Any error in HSE06's gap passes into these energies. This capture is at the level (0/−1), 2.99 eV above the valence-band top and 1.60 eV below the conduction-band bottom. That isn't among the levels above, since the state at a charge of 0 misses being stable by 0.10 eV where it comes nearest. In that state, with one unpaired electron and 73% of the atoms' spin on one Sb, it has 2 O at 2.05 to 2.12 Å, where Sn had 4 O at 2.16 to 2.52 Å (of which 2 O are now 2.95 to 3.07 Å away), and lies 0.7 Å off the site. Stiff modes rule the phonons' mean energy, and far softer ones the atoms' motion, so that Huang–Rhys factor can't be trusted. The hole is taken from its band's edge, though by this method it first traps itself in this crystal, by 1.01 eV, which would lower the zero-phonon line by as much. In our tests in GaN, this method's emission peaks were 0.15 to 0.9 eV too low.", "At a charge of −3, but for the move of the conduction-band bottom to HSE06's, electrons are bound hardly more deeply than in the perfect crystal, if at all, and may lie on the host. So that charge isn't counted. Whether a charge more negative than −1 is stable isn't known, since that turns on an energy that this method can't give.", "These numbers aren't settled, and are only for information. With the Fermi level at the valence-band top, the formation energy came out at 7.85 eV at a charge of −2 and 11.09 eV at −3. Counted from the valence-band top, the runs put the level (−1/−3) at 3.45 eV.", "O₂ is taken as no richer than at 1000 K and 1 bar, and all else is at 0 K. With the Fermi level less than 1.99 eV above the valence-band top, or less than 0.41 eV below the conduction-band bottom, its energy is below zero, so it would form until it had pushed the Fermi level back. No growth is in equilibrium with so unstable a crystal. Its own atoms' chemical potentials are on average 0.16 eV higher than those that are used, and one element's may be many times that, which would shift the formation energies, but not the levels.", "No charge more positive than +1 was calculated, so this Sb was never pentavalent, and a level may be missing low in the gap. Only the nearest neighbours are listed, so longer bonds may be left out. HSE06 often makes so wide a gap too narrow, by a few tenths of an eV or, in the widest, by over 2 eV, so levels may lie further from one edge or both than is given, and one just inside the true gap may be missed. The edges' error also passes into the formation energies of charged states, and of those with a shallow or localised carrier.", "The remaining notes are on the crystal's structure and ground state.", "Learned potentials relaxed some other structures of this formula and put them higher, and DFT didn't calculate them, so one may still be lower."]}, "run_times": {"this_property": ["Our DFT code, r²SCAN single point, 2 runs (64 atoms): 30 s (3×3×3 k-mesh) and 2.2 min (54 k-points) on 4 vCPUs (Intel Xeon).", "Our DFT code, HSE06 single point (64 atoms, 4 k-points): 5.3 min on 32 vCPUs (Intel Xeon).", "Our DFT code, r²SCAN single point with band energies (64 atoms, 16 k-points, bands at 4 k-points): 25 s on 16 vCPUs (Intel Xeon).", "Our DFT code, r²SCAN DFPT Γ-point phonons, permittivity and Born charges with their ground state (64 atoms, 3×3×3 k-mesh, further k-points of its own for the field's response): 9.2 min on 16 vCPUs (AMD EPYC).", "pydefect, finite-size charge corrections, 24 runs: 2 to 3 s each on 4 vCPUs (AMD EPYC), summing to 54 s.", "Our DFT code, r²SCAN single point, 6 runs (128 atoms, 1 k-point): from 58 s to 6.8 min (spin-polarised, charged cell) on 4 vCPUs (Intel Xeon), summing to 21 min.", "Its runs, timed or not, include those on the perfect crystal, and any on an element, but not those behind its hull of competing phases."]}}